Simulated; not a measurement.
{"formula": "AgBi2O4", "space_group": "P4/ncc", "property": "refractive index and optical absorption", "method": {"name": "r²SCAN by independent particles, moved to HSE06's gap, without excitons, local fields, phonons or spin–orbit coupling", "program": "dft", "known_error": "We have no test on magnets, and in our tests on 54 other crystals with direct gaps over 1.2 eV, it missed the refractive index measured below the gap by 3% on average."}, "notes": ["The onsets share the error of HSE06's gap. We have no test on such magnets, and in our tests on 44 magnetic insulators of 3d metals HSE06 missed the measured gap by 0.7 eV on average.", "Coordinates of k are in the reciprocal axes of the conventional cell.", "The remaining notes are on the crystal's structure and ground state.", "r²SCAN can choose the wrong magnetic order, or give one to a crystal that really has none."], "caution": "Some of these results are doubtful; see the notes after them.", "structure": {"origin_choice": 2, "cell": {"a": 8.996, "c": 5.842}, "sites": [["Ag", "4c", 0.25, 0.25, 0.0754], ["Bi", "8f", 0.0757, 0.9243, 0.25], ["O", "16g", 0.0431, 0.1352, 0.0906]], "relaxed_in": "r²SCAN", "starting_structure": "a guess, made by putting other elements into another crystal's structure, and relaxing or resizing it with learned potentials"}, "values": {"refractive_index_at_long_wavelengths": 2.48, "electronic_permittivity": 6.14, "refractive_index_at_589_nm": 2.31, "refractive_index_at_589_nm_by_polarisation": {"across c": 2.54, "along c": 2.22}, "birefringence_at_long_wavelengths": 0.257, "birefringence_at_589_nm": 0.326, "abbe_number": null, "onset_of_direct_absorption_at_1_per_μm_eV": 1.96, "onset_above_band_gap_eV": 0.18, "onset_of_direct_absorption_at_10_per_μm_eV": 1.99, "direct_absorption_at_589_nm_per_μm": 62, "efficiency_of_an_ideal_solar_cell_0.5_μm_thick_by_direct_absorption_percent": 15.6}, "ground_state": {"method": "r²SCAN", "program": "dft", "energy_above_hull_meV_per_atom": 20, "magnetic_order": "antiferromagnetic"}, "notes_on_the_results": {"notes": ["Every transition is moved up by 1.20 eV, which makes the least direct gap 1.89 eV, as in HSE06. The band gap in HSE06 is 1.78 eV, and without phonons nothing is absorbed between the two.", "The transition across r²SCAN's least direct gap, at a point near k = (0.5, 0.03, 0.26), is forbidden or nearly so: its Kane energy 2|p|²/m is under 0.01 eV. No transition at that point up to 3.0 eV higher has a mean Kane energy of 1 eV. But absorption is strong just above that gap, so the transition across the least direct gap doesn't describe the edge.", "The polarisations' onsets lie close together: their spread, from where one reaches 1 per μm to where all do, is 0.02 eV.", "Up to 9 eV, the mean ε₂, smoothed by 0.1 eV, has 5 peaks, of which the lowest in energy and the most prominent are 9.7 at 2.1 eV, 2.4 at 3.2 eV, 4.0 at 4.4 eV and 6.9 at 5.7 eV.", "Light of 589 nm lies above the direct gap, so the index there is the real part of a complex one, which we haven't tested and which can change fast with the wavelength. The mean index doesn't rise from 656 nm to 486, where it is 3.35 and 2.10, so it has no Abbe number.", "Sunlight (AM1.5G) offers 20.1 mA/cm² above the band gap of 1.78 eV, of which a film 500 nm thick on a mirror, with no reflection at its front, absorbs 11.6 by direct transitions. With only the radiative loss of a perfect absorber with that gap, a film's efficiency would be 15.6%. That is as uncertain as the absorption near the edge.", "The shift exceeds the gap that it corrects, so the strength of the absorption near the edge is uncertain. Where that absorption is strong, the index is uncertain too, even at long wavelengths. In a magnet one shift for all transitions is crude, and those within an ion's own shell, which colour many such crystals, are missing. If p, d or f levels of Bi form a band edge, spin–orbit coupling mixes them, which can brighten a weak or forbidden transition, though not one that parity forbids.", "The remaining notes are on the crystal's structure and ground state.", "The ground state's band edges weren't searched for again with spin–orbit coupling, so its gap with that may be too wide.", "Without a U, the gap in r²SCAN of a compound with moments on an open d shell can be several times too narrow."]}, "run_times": {"this_property": ["HSE06 single point with band energies (28 atoms, 16 k-points, bands at 2 k-points, spin-polarised): 1.7 min on 16 vCPUs (AMD EPYC).", "r²SCAN single point with independent-particle optics (28 atoms, 90 k-points, 45-point k-mesh for the optics, 242 bands, k·p interpolation between the k-points, spin-polarised): 1.8 min on 16 vCPUs (AMD EPYC).", "r²SCAN single point with independent-particle optics (28 atoms, 90 k-points, 1 k-point for the optics, 38 empty bands, spin-polarised): 78 s on 16 vCPUs (AMD EPYC).", "Together these used 77 vCPU-minutes."]}}